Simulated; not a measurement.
{"formula": "LiAgSr2Br6", "space_group": "R3", "property": "refractive index and optical absorption", "method": {"name": "r²SCAN+rVV10 by independent particles, moved to HSE06's gap, without excitons, local fields, phonons or spin–orbit coupling", "program": "dft", "known_error": "In our tests on 54 crystals with direct gaps over 1.2 eV, it missed the refractive index measured below the gap by 3% on average, while Abbe numbers were about a quarter too high, and absorption near the edge was often only half the measured."}, "notes": ["The onsets rest on HSE06's gap, which is too narrow in such halides, and leave out excitons, which lower a real edge and so take back part of that error. In our tests on five, that gap lay from 1.5 eV under the measured edge of absorption to 0.3 above it.", "The remaining notes are on the crystal's structure and ground state.", "r²SCAN+rVV10 puts Cu's and Ag's filled d levels too high, so such a compound's gap is typically 1 to 2 eV too narrow, and can close."], "structure": {"cell": {"a": 7.331, "c": 19.597}, "sites": [["Li", "3a", 0, 0, 0], ["Ag", "3a", 0, 0, 0.5012], ["Sr", "3a", 0, 0, 0.1995], ["Sr", "3a", 0, 0, 0.6971], ["Br", "9b", -0.0031, 0.377, 0.2607], ["Br", "9b", 0.0142, 0.6298, 0.7576]], "relaxed_in": "r²SCAN+rVV10", "starting_structure": "a calculated one from the Alexandria database"}, "values": {"refractive_index_at_long_wavelengths": 1.81, "electronic_permittivity": 3.29, "refractive_index_at_589_nm": 1.85, "refractive_index_at_589_nm_by_polarisation": {"across c": 1.85, "along c": 1.84}, "birefringence_at_long_wavelengths": 0.01, "birefringence_at_589_nm": 0.011, "abbe_number": 33, "onset_of_direct_absorption_at_1_per_μm_eV": 5.4, "onset_above_band_gap_eV": 0.91, "onset_of_direct_absorption_at_10_per_μm_eV": 6.03, "direct_absorption_at_589_nm_per_μm": 0, "efficiency_of_an_ideal_solar_cell_0.5_μm_thick_by_direct_absorption_percent": 0.0}, "ground_state": {"method": "r²SCAN+rVV10", "program": "dft", "energy_above_hull_meV_per_atom": 53, "magnetic_order": "none"}, "notes_on_the_results": {"notes": ["Every transition is moved up by 0.79 eV, which makes the least direct gap 4.49 eV, as in HSE06. That is also its band gap, to within 0.02 eV.", "The transition across r²SCAN+rVV10's least direct gap, at Γ, is weak: its Kane energy 2|p|²/m is 0.07 eV, as a mean over polarisations (0.10 across c and 0.00 along c). That is summed over the 2 transitions within about 0.03 eV of the lowest. The first transition at that point whose mean Kane energy is 1 eV or more lies 0.90 eV higher.", "Direct absorption that is under 1 per μm, but can still matter in a thick piece, begins at the least direct gap of 4.49 eV.", "Some polarisation reaches 1 per μm at 5.38 eV, and at 5.47 eV all of them do, a spread of 0.09 eV. By axis, it is first reached at 5.47 eV across c and 5.38 eV along c.", "Up to 11 eV, the mean ε₂, smoothed by 0.1 eV, has peaks of 3.4 at 6.5 eV and 5.4 at 8.0 eV."]}, "run_times": {"this_property": ["HSE06 single point with band energies (10 atoms, 16 k-points, bands at 3 k-points): 14 s on 16 vCPUs (Intel Xeon).", "r²SCAN+rVV10 single point with independent-particle optics (10 atoms, 4×4×4 k-mesh, 106 bands, k·p interpolation between the k-points): 67 s on 4 vCPUs (Intel Xeon).", "r²SCAN+rVV10 single point with independent-particle optics (10 atoms, 4×4×4 k-mesh, 1 k-point for the optics, 36 empty bands): 47 s on 4 vCPUs (Intel Xeon).", "Together these used 11 vCPU-minutes."]}}